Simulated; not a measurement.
{"formula": "NbMn4Ga", "space_group": "F-43m", "property": "magnetic moments under pressure", "method": {"name": "r²SCAN, from cells of slightly less and more volume with the shape and atoms relaxed, at 0 K", "program": "dft", "known_error": "In our tests of r²SCAN on three strongly magnetic metals, the net moment's fall with pressure was within 12% of the measured one in two of them, but three times too small in YFe₂, and in 29 crystals whose d ln m/d ln V was 1 or more, another meta-GGA found no magnetic order in half, and typically differed by a factor of two in the rest."}, "notes": ["r²SCAN can give V, Cr or Mn moments that are too large, or that the real metal lacks, and may then make it far too soft. In one test, on ten metals in which a third or more of the atoms were of those elements and had at least 1 μB, three bulk moduli were 24 to 43% below the measured ones, and the rest within 18%.", "The remaining notes are on the crystal's structure and ground state.", "r²SCAN can give a metal moments that are too large, or that the real one lacks, and can choose the wrong order."], "caution": "The crystal's structure or ground state is in some doubt; see the notes after the results.", "values": {"log_moment_slope_with_log_volume": 2.24, "hydrostatic_bulk_modulus_GPa": 114}, "structure": {"cell": {"a": 6.862}, "sites": [["Nb", "4a", 0, 0, 0], ["Mn", "16e", 0.6236, 0.6236, 0.6236], ["Ga", "4c", 0.25, 0.25, 0.25]], "relaxed_in": "r²SCAN", "starting_structure": "a calculated one from the Alexandria database"}, "ground_state": {"method": "r²SCAN", "program": "dft", "energy_above_hull_meV_per_atom": 163, "magnetic_order": "antiferromagnetic"}, "notes_on_the_results": {"notes": ["With 2% less and more volume (steps of 0.02 in ln V), and the shape and atoms relaxed, in the same magnetic order, the pressure changes by +2.44 and −2.11 GPa, which is a bulk modulus of 114 GPa.", "The integral of the spin density's size, which is 1.79 μB per atom, changes by −4.45% when squeezed and by +4.50% when stretched, so d ln m/d ln V is 2.24.", "The remaining notes are on the crystal's structure and ground state.", "In its magnetic order, a distortion strains the crystal by up to 0.5% and shifts atoms by up to 0.04 Å, which is averaged out in the structure that is given."]}, "run_times": {"this_property": ["r²SCAN relaxation in a fixed cell, 7 runs (12 atoms, 490 k-points, spin-polarised): from 22 s (1 step) to 49 s (4 steps) on 16 vCPUs (AMD EPYC), summing to 4.0 min."]}}